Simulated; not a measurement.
{"formula": "Ba3FeUS6", "space_group": "R-3c", "property": "effective masses", "method": {"name": "r²SCAN+rVV10 without spin–orbit coupling or phonons, as the bare bands' conductivity masses, averaged over each edge's carriers at 300 K", "program": "The DFT code and BoltzTraP2 26.3.1"}, "notes": ["A carrier's mass is the harmonic mean over directions.", "The distance to the next band is the least at one k-point, among the states within 0.1 eV of the edge.", "The masses are averaged over magnetic domains.", "The moments are held in their order, which a real crystal may have lost at 300 K. Another order, even of nearly the same energy, can halve or double a heavy mass.", "In reality an actinide's 5f bands are much changed by spin–orbit coupling and by correlation, which are left out, so the figures for any edge that is made of them are only a rough guide.", "The remaining notes are on the crystal's structure and ground state.", "A partly filled 5f shell has several states in r²SCAN, and a calculation can end in one that is up to 0.1 eV per atom above the lowest, with another gap and another ranking of the magnetic orders.", "The ground state's moments on uranium are the spins alone, without the orbital moments that spin–orbit coupling brings. The real moments on uranium, and their order, may be quite different, or they may vanish.", "r²SCAN puts the filled 5f levels of uranium too high and the empty ones too low, so the real gap may be much wider than r²SCAN's.", "r²SCAN+rVV10 can choose the wrong magnetic order, or give one to a crystal that really has none."], "caution": "Some of these results are doubtful; see the notes after them.", "structure": {"cell": {"a": 12.07, "c": 13.343}, "sites": [["Ba", "18e", 0.3788, 0, 0.25], ["Fe", "6b", 0, 0, 0], ["U", "6a", 0, 0, 0.25], ["S", "36f", 0.026, 0.1794, 0.3852]], "relaxed_in": "r²SCAN+rVV10", "starting_structure": "a calculated one from the Materials Project"}, "values": {"electron_mass_mₑ": 2.3, "electron_masses_by_direction_mₑ": {"in the ab plane": 4.2, "along c": 1.2}, "electron_density_of_states_mass_mₑ": 2.7, "effective_density_of_conduction_states_at_300_K_per_cm3": 1.1e+20, "distance_to_the_next_conduction_band_of_its_spin_eV": 0.14, "hole_mass_mₑ": 9.5, "hole_masses_by_direction_mₑ": {"in the ab plane": 15, "along c": 5.4}, "hole_density_of_states_mass_mₑ": 7.6, "effective_density_of_valence_states_at_300_K_per_cm3": 5.2e+20, "distance_to_the_next_valence_band_of_its_spin_eV": 0.0}, "ground_state": {"method": "r²SCAN+rVV10", "program": "dft", "energy_above_hull_meV_per_atom": 0, "magnetic_order": "antiferromagnetic", "kind_of_order_is_decided_in_this_method": false}, "notes_on_the_results": {"notes": ["HSE06 puts a band edge in another valley, so the masses may differ from these.", "The gap of these bands, 0.51 eV, is well under HSE06's, 2.28, so their edges may be other states than the real ones, or have other shapes.", "The real crystal may be a metal, without these band edges.", "The magnetic cell is twice as large as the crystal's primitive cell. That folds the bands, so the next band can be the same one, brought from another wavevector.", "The remaining notes are on the crystal's structure and ground state.", "The magnetic order is undecided, since the lowest states are too close to rank with confidence.", "The gap depends on the order: in r²SCAN+rVV10 and on the same k-points, another state, with a net moment of 2.0 μB per formula unit, has a gap that is 0.09 eV narrower.", "In its magnetic order, a distortion shifts atoms by up to 0.03 Å, which is averaged out in the structure that is given.", "The ground state's band edges weren't searched for again with spin–orbit coupling, so its gap with that may be too wide."], "on_the_method": {"known_error": "We have no test on magnets or on bands as narrow as its holes', whose masses depend strongly on the functional, and whose real carriers often hop as small polarons."}}, "run_times": {"this_property": ["r²SCAN+rVV10 single point with band energies, 9 runs (44 atoms, 45 k-points, spin-polarised): from 4.0 min (bands at 20 k-points) to 12 min (bands at 160 k-points) on 16 vCPUs (AMD EPYC), summing to 84 min.", "BoltzTraP2, band interpolation and Boltzmann transport (44 atoms, 24 bands, 424 irreducible k-points): 12 s on 4 vCPUs (AMD EPYC).", "Together these used 22 vCPU-hours."]}}